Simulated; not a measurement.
{"formula": "Pd9AuTe2", "space_group": "P4/mmm", "property": "Bader charges", "method": {"name": "r²SCAN, with Bader's analysis of the density", "program": "our DFT code", "known_error": "In our tests on over 100 crystals, our DFT code's and VASP's mean charges of an element differed by 0.01 e in the median, and by about 0.3 e at most, in perchlorates, where our DFT code's match a calculation with all the electrons."}, "notes": ["Sites are numbered by element in the order of the structure's list, and are given only where an element's atoms differ by 0.05 e or more.", "A Bader charge is not an oxidation state: in a salt it's usually smaller, and in an alloy it also counts how the atoms share the space.", "Our own script averages the atoms' charges, and gives any maximum of the density on a bond between two like atoms of a non-metal or metalloid to those atoms.", "Electrons between the atoms, as in an electride, count as an atom's unless the density has a maximum there.", "The values leave out spin–orbit coupling."], "structure": {"cell": {"a": 4.042, "c": 11.963}, "sites": [["Pd", "1a", 0, 0, 0], ["Pd", "2e", 0, 0.5, 0.5], ["Pd", "2g", 0, 0, 0.3386], ["Pd", "4i", 0, 0.5, 0.1647], ["Au", "1c", 0.5, 0.5, 0], ["Te", "2h", 0.5, 0.5, 0.3189]], "relaxed_in": "r²SCAN", "starting_structure": "a calculated one from the Alexandria database"}, "values": {"mean_charges_e": {"Pd": -0.07, "Au": -0.21, "Te": 0.41}, "charges_of_unlike_sites_e": {"Pd1": 0.01, "Pd2": -0.1, "Pd3": -0.1, "Pd4": -0.05}, "mean_basin_volumes_Å3": {"Pd": 15.6, "Au": 17.8, "Te": 18.6}}, "ground_state": {"method": "r²SCAN", "program": "our DFT code", "energy_above_hull_meV_per_atom": 45, "magnetic_order": "none"}, "run_times": {"this_property": ["Our DFT code, r²SCAN single point with Bader charges (12 atoms, 432 k-points): 51 s on 4 vCPUs (Intel Xeon)."]}}